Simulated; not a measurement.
{"step": "Ir(MeCp)(cod)* → Ir(cyclo[C(CH2)CHCHCHCH])(cod)* + H*", "covered_by": "(MeCp)*, 2 in the cell, or 1.2 a nm²", "abbreviations": {"MeCp": "methylcyclopentadienyl, C6H7", "cod": "1,5-cyclooctadiene, C8H12"}, "face": "Ir(111)", "about": "Part of a network of reactions for the thermal atomic layer deposition of Ir on itself. The slab was cut from the crystal at rev-vdW-DF2's lattice (a = 3.859 Å), and is 11.1 Å thick, with its lowest 67% of atoms held. In rev-vdW-DF2's tests of this slab with Cl, CO and an adatom, a finer k-mesh than the energies' moved an energy of adsorption by up to 0.02 eV (1.0%), a wider cell (where the site was the same) by 0.05 eV (2.3%), and more held layers by 0.06 eV (2.9%), where the percentages are of those energies' mean size.", "method": "Plane-wave PAW DFT in our DFT code. rev-vdW-DF2 made the structures and vibrations, from starts that learned potentials proposed, and r²SCAN+rVV10, optB88-vdW and RPBE are single points on those structures. optB88-vdW is close kin to rev-vdW-DF2, so their agreement shows little. RPBE has no dispersion, so it binds large fragments too weakly, to the slab and to each other. A star marks what is adsorbed. Energies are electronic, with no zero-point energy unless they say so. PET-MAD ran with D3 dispersion. The slab is Ir150, with its lowest 100 atoms held, in a cell of 1.61 nm² by 32.5 Å, with a dipole correction. Its k-mesh is 2×2 shifted for structures and 3×3 shifted for energies, which are extrapolated from a Gaussian smearing of 0.2 eV. Each energy had a search for lower electronic states. rev-vdW-DF2's also tested for a magnet, and the other methods have spin only where it found one. In a bond or a structure the slab's atoms are marked (s) and the layer's (l), and z is from the slab's highest atom under the layer alone. Atoms count as bonded within 1.22 times the sum of their covalent radii plus 0.1 Å, and hollows of different stacking aren't told apart. Wavenumbers are with the slab held still, so by the reduced mass the stretch of a bond to one of its atoms is too low, by up to about half where that atom is much the lighter. The layer is held still too, so the stretch of a heavy atom's bond to one of its light atoms can be several times too low. The layer's copies are spectators, and whatever the equation names is added to them. Every structure has that same count, which stay whole on the slab but are arranged anew, and its energy is taken against the layer alone, as its own search arranged it, which needn't be the lowest way. What is added can squeeze the spectators into the rest of a small cell, which can cost more than on a wide face at this coverage. Only a metal atom that is added, bare or in a complex, may bond to spectators, and not if one of its ligands is their like. Any other bond to one counts as another species, and so as another step. Whether such a layer would form, or last at a process's temperature, isn't tested here. Each reactant and product is at its lowest found, in a cell of its own with the whole layer. But Ir(MeCp)(cod)* was sought by landing the free molecule, so a lower form may lie behind a barrier. A path may pass through such a form, and the values still count from the given one.", "the_layer_alone_in_rev-vdW-DF2": {"copies_by_their_bonds": {"C to 1 Ir (×5)": 2}}, "search": "The learned potential PET-MAD began 18 scans and 40 guesses with the bonds half made, tried tops in 64 further arrangements of the spectators, and refined the lowest. DFT tried 3 of its lowest paths, and a lower one may exist. Moves between sites, of the spectators too, are taken to be faster than the step.", "known_errors": ["Against 15 barriers of small molecules on Ru, Rh, Ir and NiAl, derived from measurements (three are those of functionals that match molecular beams, one of them RPBE), the mean absolute error was 0.41 eV (46% of the mean size) in rev-vdW-DF2, 0.50 (55%) in r²SCAN+rVV10, 0.35 (39%) in optB88-vdW and 0.16 (18%) in RPBE. On average rev-vdW-DF2 put the 7 from the gas 0.56 eV (77%) too low, the 5 splittings on the surface 0.29 eV (31%) too low and the 3 recombinations 0.28 eV (22%) too high. In rev-vdW-DF2, 29 differences between them of over 0.2 eV (0.87 on average) were 58% off, and 86% had the right sign. So rev-vdW-DF2 missed our pass mark (0.2 eV and 25%, with differences under 50% off and 85% right in sign). RPBE met it. Trends between faces are barely tested. No measured case had a halogen, a precursor or a large ligand, or was on Mo or a silicide.", "In all 26 whole reactions that were checked against tabulated enthalpies (of metal halides, carbonyls and RuO₄), all four methods put the way from the gaseous precursor to the film too far uphill, by a mean 1.6 to 1.9 eV a molecule (47% to 57% of the mean size). Their spread doesn't show this error, and how it's shared among the steps is unknown.", "That check is of clean faces. Among spectators only two values were checked, water's binding among O on Ru and CO's barrier to burning among O on Rh (with 0.44 of a layer, against the measured 0.5), and the mean absolute error was 0.18 eV (20% of the mean size) in rev-vdW-DF2, 0.33 (37%) in r²SCAN+rVV10, 0.18 (21%) in optB88-vdW and 0.27 (30%) in RPBE. These are too few for a pass.", "A lower arrangement may exist. A fragment that is no step's reactant has seldom had such a start.", "Of 161 random states and tops on covered faces, a search twice as long from another seed found one lower by over 0.1 eV for 29 (18%), by 1.12 eV at most, and only a higher one for 25. It found one for 1 of the 2 that had none.", "In 14 random cases with no spin in the narrower cells, VASP's r²SCAN+rVV10 gave the saddles' heights over their two ends within 0.008 eV of this program's on average (1.0% of their mean size), and 0.04 eV at worst."], "outcome": "The top is a saddle that was converged on DFT's forces, with a negative curvature along its mode. DFT relaxations from its two sides gave the structures before and after it. Those could stop at 0.05 eV/Å, so either may be a shelf and no true minimum.", "top_above_the_reactants_eV": {"covered": {"rev-vdW-DF2": 0.85, "r²SCAN+rVV10": 0.79, "optB88-vdW": 1.05, "RPBE": 1.03, "range": "0.26 eV, 28% of their mean size (0.26 eV without RPBE)"}, "clean": {"rev-vdW-DF2": 0.61, "r²SCAN+rVV10": 0.57, "optB88-vdW": 0.7, "RPBE": 0.61}}, "top_above_the_free_molecule_eV": {"covered": {"rev-vdW-DF2": -0.29, "r²SCAN+rVV10": -0.64, "optB88-vdW": -0.36, "RPBE": 1.6, "range": "2.24 eV, 310% of their mean size (0.35 eV without RPBE)", "signs": "differ, but only by RPBE's"}, "clean": {"rev-vdW-DF2": -0.69, "r²SCAN+rVV10": -1.07, "optB88-vdW": -0.67, "RPBE": 1.05}}, "rise_of_the_top_from_the_clean_face_eV": {"rev-vdW-DF2": 0.4, "r²SCAN+rVV10": 0.44, "optB88-vdW": 0.32, "RPBE": 0.55, "range": "0.23 eV, 54% of their mean size (0.12 eV without RPBE)", "signs": "agree"}, "rates": {"about": "By transition-state theory, at kT/h over the highest in free energy of the top and the two sides, with no tunnelling, diffusion or count of equivalent paths. Where two fragments meet, a constant is per site, and is to be multiplied by both coverages. The adsorbate's atoms vibrate harmonically on a rigid slab, with imaginary modes and those under 50 cm⁻¹ raised to that, which understates the entropy of what is loosely bound. They leave out the layer's own vibrations and the entropy of its arrangements. The products apart have no energy here, so no rise to them is counted.", "°C": [200, 300, 400], "forward": {"rev-vdW-DF2_zero_point_change_to_the_top_eV": -0.1, "rev-vdW-DF2_prefactor_over_the_top_at_300_°C_per_s": "1.9e+12", "log10_rate_constant_per_s": {"rev-vdW-DF2": [4.2, 5.7, 6.7], "r²SCAN+rVV10": [4.9, 6.2, 7.2], "optB88-vdW": [2.2, 4.0, 5.3], "RPBE": [2.3, 4.1, 5.4], "range": [2.7, 2.2, 1.9], "range_without_RPBE": [2.7, 2.2, 1.9]}}, "from_the_gas": {"about": "Of an ideal gas that is trapped at every collision, and then either leaves or takes this step, on 15 sites a nm². It assumes a free way to where the path begins, which may be a ready hole in the layer, so the real chance may be orders of magnitude lower.", "collisions_per_site_and_s_at_10_Pa": [4100.0, 3800.0, 3500.0], "log10_chance_per_collision_if_the_way_in_is_free": {"rev-vdW-DF2": [-1.5, -2.1, -2.5], "r²SCAN+rVV10": [0.0, 0.0, -0.2], "optB88-vdW": [-0.9, -1.5, -2.0], "RPBE": [-21.6, -18.7, -16.6], "range": [21.6, 18.7, 16.4], "range_without_RPBE": [1.5, 2.1, 2.3]}}}, "in_rev-vdW-DF2": {"apart": {"Ir(MeCp)(cod)*": "no bond to the slab", "H*": "H to 1 Ir"}, "along_the_path": {"before": {"eV_against_the_top_on_the_structures_mesh": -0.55, "parting_C2–H3_Å": 1.11, "bonded": "no bond to the slab"}, "top": {"eV_against_the_top_on_the_structures_mesh": 0.0, "parting_C2–H3_Å": 1.43, "bonded": "C to 1 Ir (×2); H to 1 Ir"}, "after": {"eV_against_the_top_on_the_structures_mesh": -0.71, "parting_C2–H3_Å": 2.45, "bonded": "C to 1 Ir (×2); H to 3 Ir"}}, "at_the_top": {"bonds_to_the_slab_Å": {"C2–Ir(s)": [2.34], "H3–Ir(s)": [1.69], "C7–Ir(s)": [2.35]}, "own_bonds_Å": {"Ir1–C6": 2.25, "C2–C6": 1.47, "Ir1–C7": 2.35, "C6–C7": 1.47, "Ir1–C9": 2.21, "C7–C9": 1.47, "Ir1–C11": 2.29, "C9–C11": 1.43, "Ir1–C13": 2.32, "C6–C13": 1.43, "C11–C13": 1.42, "Ir1–C15": 2.13, "Ir1–C17": 2.12, "C15–C17": 1.44, "C17–C19": 1.53, "C19–C22": 1.54, "Ir1–C25": 2.12, "C22–C25": 1.52, "Ir1–C27": 2.14, "C25–C27": 1.44, "C27–C29": 1.52, "C15–C32": 1.51, "C29–C32": 1.54}, "bader_charge_e": 0.18, "bader_charges_e": {"Ir1": 0.52, "C2": -0.1, "C6": -0.08, "C7": -0.15, "C9": -0.11, "C11": -0.06, "C13": -0.08, "C15": -0.08, "C17": -0.09, "C19": 0.05, "C22": 0.06, "C25": -0.09, "C27": -0.09, "C29": 0.05, "C32": 0.06}, "work_function_eV": {"the_layer_alone": 4.43, "with_it": 3.69}, "wavenumbers_cm-1": "825i 24 32 40 52 58 68 108 120 163 168 177 253 255 276 295 317 318 329 390 393 404 451 481 495 506 536 590 601 660 681 691 708 772 775 793 799 807 818 824 835 863 873 882 887 889 959 963 978 985 990 991 1006 1031 1041 1059 1072 1099 1139 1156 1165 1182 1191 1214 1217 1222 1279 1283 1294 1309 1312 1340 1343 1345 1375 1393 1401 1417 1429 1433 1437 1442 1467 1817 2894 2896 2937 2941 2947 2953 2955 2978 2986 2994 3000 3018 3021 3023 3034 3124 3129 3144", "to_the_nearest_spectators_Å": ["H10–H(l) 2.37", "H5–H(l) 2.42"], "structure_Å": "Ir1 0.00 0.00 4.53; C2 2.39 0.47 2.26; H3 3.13 -0.29 1.29; H4 3.19 0.09 2.92; H5 2.40 1.56 2.30; C6 1.09 -0.15 2.57; C7 -0.23 0.40 2.22; H8 -0.43 1.48 2.22; C9 -1.20 -0.56 2.75; H10 -2.28 -0.45 2.70; C11 -0.50 -1.75 3.13; H12 -0.96 -2.68 3.43; C13 0.90 -1.50 3.00; H14 1.69 -2.22 3.21; C15 -1.33 -0.38 6.14; H16 -2.15 -1.04 5.81; C17 -1.42 1.00 5.75; H18 -2.30 1.26 5.14; C19 -0.86 2.14 6.58; H20 -0.88 1.87 7.65; H21 -1.52 3.02 6.48; C22 0.57 2.52 6.13; H23 1.14 2.96 6.97; H24 0.50 3.30 5.35; C25 1.30 1.34 5.53; H26 2.14 1.62 4.88; C27 1.39 0.04 6.15; H28 2.27 -0.56 5.89; C29 0.79 -0.26 7.52; H30 1.44 -0.96 8.06; H31 0.77 0.66 8.12; C32 -0.62 -0.86 7.39; H33 -1.23 -0.66 8.29; H34 -0.54 -1.96 7.32; Ir(s) 2.49 0.45 -0.08; Ir(s) -0.26 0.43 -0.13; H(l) -3.70 1.44 2.81; H(l) 3.10 3.81 2.83"}}, "notes": ["Ir(MeCp)(cod)* is bound differently on the clean face (C to 1 Ir), so the two faces' values are of unlike states.", "In RPBE the reactant lies above the free molecule at this structure, so barriers and rates from that state mean little there."], "doubts": ["The barrier to getting through the layer from the gas has no estimate here, and may be what limits this step."], "run_times": ["a search for a fragment's layers with the learned potential PET-MAD (241 atoms): 2,875 s on 16 vCPUs (AMD EPYC).", "anneals by molecular dynamics, and relaxations with a learned potential, and not DFT (176 atoms): 143 s on one shared H100.", "relaxations with a learned potential, and not DFT (176 atoms): 1 s on one shared H100.", "rev-vdW-DF2 relaxation of a slab in our DFT code, 4 runs (176 atoms): 231 to 482 s each on 16 vCPUs (AMD EPYC).", "a run of our DFT code that needed more memory, 2 runs (176 atoms): 239 to 339 s each on 16 vCPUs (AMD EPYC).", "rev-vdW-DF2 single point on a slab in our DFT code, with a search for lower electronic states, 3 runs (176 to 210 atoms): 678 to 1,626 s each on 32 vCPUs (AMD EPYC, Intel Xeon).", "a search for a fragment's poses with the learned potential PET-MAD (184 atoms): 1,918 s on 16 vCPUs (AMD EPYC).", "a search for a step's saddles with the learned potential PET-MAD, 2 runs (184 to 210 atoms): 2,524 to 2,986 s each on 16 vCPUs (AMD EPYC).", "a search for a fragment's poses among spectators with the learned potential PET-MAD (210 atoms): 1,465 s on 16 vCPUs (Intel Xeon).", "rev-vdW-DF2 search for a saddle and its ends in our DFT code, with the learned potential PET-MAD choosing the steps (210 atoms): 5,793 s on 16 vCPUs (AMD EPYC).", "r²SCAN+rVV10 single point on a slab in our DFT code, with a search for lower electronic states (176 atoms): 937 s on 16 vCPUs (AMD EPYC).", "optB88-vdW single point on a slab in our DFT code, with a search for lower electronic states (176 atoms): 456 s on 16 vCPUs (AMD EPYC).", "RPBE single point on a slab in our DFT code, with a search for lower electronic states (176 atoms): 268 s on 16 vCPUs (AMD EPYC).", "rev-vdW-DF2 single point on a slab in our DFT code, with a search for lower electronic states (176 atoms): 311 s on 16 vCPUs (Intel Xeon).", "r²SCAN+rVV10 single point on a slab in our DFT code, with a search for lower electronic states (210 atoms): 947 s on 32 vCPUs (Intel Xeon).", "optB88-vdW single point on a slab in our DFT code, with a search for lower electronic states (210 atoms): 194 s on 32 vCPUs (AMD EPYC).", "RPBE single point on a slab in our DFT code, with a search for lower electronic states (210 atoms): 286 s on 32 vCPUs (Intel Xeon).", "rev-vdW-DF2 force constants of an adsorbate by finite differences in our DFT code, 6 runs (210 atoms): 2,119 to 2,949 s each on 16 vCPUs (AMD EPYC, Intel Xeon)."]}